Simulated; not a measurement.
{"formula": "HfZr4Zn3", "space_group": "P4/mmm", "property": "Bader charges", "method": {"name": "r²SCAN, with Bader's analysis of the density", "program": "our DFT code", "known_error": "In our tests on over 100 crystals, our DFT code's and VASP's mean charges of an element differed by 0.01 e in the median, and by about 0.3 e at most, in perchlorates, where our DFT code's match a calculation with all the electrons."}, "notes": ["Sites are numbered by element in the order of the structure's list, and are given only where an element's atoms differ by 0.05 e or more.", "A Bader charge is not an oxidation state: in a salt it's usually smaller, and in an alloy it also counts how the atoms share the space.", "Our own script averages the atoms' charges, and gives any maximum of the density on a bond between two like atoms of a non-metal or metalloid to those atoms.", "Electrons between the atoms, as in an electride, count as an atom's unless the density has a maximum there.", "The values leave out spin–orbit coupling."], "structure": {"cell": {"a": 3.287, "c": 14.486}, "sites": [["Hf", "1a", 0, 0, 0], ["Zr", "2h", 0.5, 0.5, 0.1454], ["Zr", "2h", 0.5, 0.5, 0.3825], ["Zn", "1b", 0, 0, 0.5], ["Zn", "2g", 0, 0, 0.2658]], "relaxed_in": "r²SCAN", "starting_structure": "a calculated one from the Alexandria database"}, "values": {"mean_charges_e": {"Hf": 0.02, "Zr": 0.83, "Zn": -1.12}, "charges_of_unlike_sites_e": {"Zr1": 0.56, "Zr2": 1.1}, "mean_basin_volumes_Å3": {"Hf": 22.7, "Zr": 18.3, "Zn": 20.2}}, "ground_state": {"method": "r²SCAN", "program": "our DFT code", "energy_above_hull_meV_per_atom": 24, "magnetic_order": "none"}, "run_times": {"this_property": ["Our DFT code, r²SCAN single point with Bader charges (8 atoms, 576 k-points): 33 s on 4 vCPUs (AMD EPYC)."]}}